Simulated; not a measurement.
{"formula": "Ba10Bi3Sb3", "space_group": "P-62m", "property": "electric field gradients and quadrupole couplings", "method": {"name": "r²SCAN+rVV10", "program": "dft", "known_error": "In our tests on 74 crystals, none a known magnet or with a U, 83 quadrupole couplings lay typically 10% from the measured ones, but small ones can be far off, and in four salts with nearly degenerate d orbitals Fe's Mössbauer splittings were mostly 1.6 to 3 times too large."}, "notes": ["The gradients are for atoms at rest. Vzz is the tensor's principal value of largest size. A coupling is the size of eQVzz/h, for the isotope's tabulated quadrupole moment Q (Stone, IAEA, INDC(NDS)-0833, 2021, and for Bi arXiv:2503.19488). A site's number counts its element's sites in the structure's order. The gradients are calculated with harder PAW data than usual, which can change the gradients at elements other than Bi by about a tenth.", "Spin–orbit coupling is left out, which can move the gradients at and beside Bi and Sb. In our tests it moved some heavy elements' by next to nothing, and Bi's in Bi₂Se₃ by over half.", "The gradients are those of the magnetic state, whose order, uneven filling of the orbitals or slight distortion can give a site a gradient or an asymmetry that the structure's symmetry forbids. Where it makes a site's atoms differ, the largest is given. An NQR line leaves out the hyperfine field of that order, which would split it.", "The remaining notes are on the crystal's structure and ground state.", "Without spin–orbit coupling, the gap in r²SCAN+rVV10 of a compound of Pb, Bi or Po can be far wider than the real one, as it is in PbTe and Bi₂Te₃.", "r²SCAN+rVV10 can choose the wrong magnetic order, or give one to a crystal that really has none."], "caution": "The crystal's structure or ground state is in some doubt; see the notes after the results.", "structure": {"cell": {"a": 10.122, "c": 7.797}, "sites": [["Ba", "3f", 0.2548, 0, 0], ["Ba", "3g", 0.7447, 0, 0.5], ["Ba", "4h", "1/3", "2/3", 0.2531], ["Bi", "3f", 0.609, 0, 0], ["Sb", "3g", 0.3903, 0, 0.5]], "relaxed_in": "r²SCAN+rVV10", "starting_structure": "a calculated one from the Alexandria database"}, "values": {"sites": {"Ba1": {"Vzz_1e21_V_per_m2": -8.09, "asymmetry": 0.39, "isotope": "137Ba", "quadrupole_coupling_size_MHz": 46.2, "highest_NQR_line_MHz": 23.7}, "Ba2": {"Vzz_1e21_V_per_m2": -8.47, "asymmetry": 0.35, "isotope": "137Ba", "quadrupole_coupling_size_MHz": 48.3, "highest_NQR_line_MHz": 24.6}, "Ba3": {"Vzz_1e21_V_per_m2": 4.59, "asymmetry": 0.0, "isotope": "137Ba", "quadrupole_coupling_size_MHz": 26.2, "highest_NQR_line_MHz": 13.1}, "Bi": {"Vzz_1e21_V_per_m2": 17.5, "asymmetry": 0.36, "Vzz_axis": "along c", "isotope": "209Bi", "quadrupole_coupling_size_MHz": 179, "highest_NQR_line_MHz": 29.5}, "Sb": {"Vzz_1e21_V_per_m2": 7.48, "asymmetry": 0.31, "isotope": "121Sb", "quadrupole_coupling_size_MHz": 98.2, "highest_NQR_line_MHz": 28.9}}}, "ground_state": {"method": "r²SCAN+rVV10", "program": "dft", "energy_above_hull_meV_per_atom": 1, "magnetic_order": "ferromagnetic", "kind_of_order_is_decided_in_this_method": false}, "notes_on_the_results": {"notes": ["By Löwdin's projections, Bi's p orbital along the axis of Vzz holds 1.29 electrons, and the two across it 1.31 each on average. These counts move charge from anions to cations, so they compare only between sites with like neighbours, and to about 0.03 electron. In our tests an imbalance of under 0.2 electron followed the gradient poorly.", "The remaining notes are on the crystal's structure and ground state.", "The magnetic order is undecided, since a rougher run with opposed spins, which are slight within the atomic spheres, ended near or below parallel spins and wasn't followed up."]}, "run_times": {"this_property": ["r²SCAN+rVV10 single point with electric field gradients (16 atoms, 80 k-points, spin-polarised, 800 eV cutoff): 2.5 min on 16 vCPUs (AMD EPYC).", "r²SCAN+rVV10 single point (16 atoms, 80 k-points, spin-polarised): 60 s on 16 vCPUs (AMD EPYC).", "Together these used 55 vCPU-minutes."]}}